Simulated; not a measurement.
{"subject": "Diffusion of the Ta interstitial along the (0001) twin boundary of TaN (WC type)", "series": ["Interstitials diffusing along the (0001) twin boundary of TaN (WC type), in which the moving element changes", "Diffusion of the Ta interstitial along grain boundaries of TaN (WC type), in which the boundary changes"], "method": "Plane-wave PAW r²SCAN, at a cutoff of 510 eV, with no spin–orbit coupling, zero-point energy, tunnelling or entropy. The periodic cell has 144 sites and one defect, 8.8 Å from its images. Its size is fixed, as are the atoms at its second boundary, 11.5 Å away. The perfect crystal's cell has 128 sites, and meshes that are about as dense. A learned potential proposed the defect's forms and the hops between them, some of several atoms at once, within about 4.5 Å of the boundary. An optimiser of ours then relaxed on r²SCAN's forces the forms that might be lowest, and the forms and saddles of the lowest routes, aiming at 0.03 eV/Å, on 6 k-points and with a Gaussian smearing of 0.25 eV. Those runs had no spin. Hops in which atoms pass from site to site in a ring round the cell were left out. Each relaxed hop was traced from end to end, in steps that move no atom by more than about 1 Å, so a short one may have no points but its ends and its top. No frequencies were calculated. Each energy is a single point on 39 k-points, with a search for lower electronic states, extrapolated from a smearing of 0.15 eV. There the program solves a few k-points and interpolates to the rest, and the search's trials take a coarser mesh. The other methods are such single points on r²SCAN's deciding structures, on 39 k-points, scaled to their own volume of TaN: PBEsol (480 eV, lengths × 0.9954) and RPBE (480 eV, lengths × 1.0098). Lengths, charges and moments are r²SCAN's. A route is a chain of hops that carries the defect on without end, at least partly along the named direction, and its migration barrier is its highest point over that defect's lowest form. Of the host's atoms only Ta was sent from site to site, so forms and routes with antisites weren't sought, though any that turned up count. They could raise or lower the barrier. The clean boundary has the crystal's composition, and a strongly bound defect may mean that a real one doesn't. Each migration barrier counts from the lowest state in its own cell, so where the boundary binds the mover it can have a higher one than the crystal and still carry more.", "known_errors": "In random cases without a gap, a second search, twice as hard and on another potential, changed the easiest direction's value by 0.03 eV on average (2% of the mean value), and by over 0.1 eV in 4 of 32, and the other direction's by 0.02 eV on average (1% of the mean value), and by over 0.1 eV in 3 of 32. In tests, mostly of metals' grain boundaries, a new search in a cell of about twice the area changed the easiest direction's value by 0.15 eV on average (8% of the mean value), and by over 0.1 eV in 7 of 12, and the other direction's by 0.13 eV on average (6% of the mean value), and by over 0.1 eV in 3 of 11. One ordered boundary or interface at 0 K isn't a real one, which is more disordered and has many routes.", "lab_check": "Too few measurements could be compared to pass or fail our migration barriers in conducting compounds. The mean error of r²SCAN was 1.56 eV for 3 loosely measured activation energies of guests in films of TiN (205% of their size, with all of ours too high). Such measurements disagree widely, and a film may have open gaps between its grains.", "clean_boundary": {"method": "r²SCAN", "crystal": "WC type", "disorientation_deg": 60.0, "energy_J_m2": 0.287, "excess_volume_A": -0.07, "roomiest_hole_radius_A": 1.84, "roomiest_hole_radius_in_the_bulk_A": 1.84, "repeat_in_coincidence_cells": 1, "found_by": "A search of 1,372 trials on interatomic potentials, ranked by the learned PET-MAD, varied the grains' slide, the boundary's number of atoms and its repeat, at the crystal's composition. r²SCAN relaxed the lowest candidates, and this is the lowest of those that ended soundly, or the simplest that ties with it."}, "in_the_perfect_crystal": [{"defect": "the Ta interstitial", "searched": {"PET-MAD": {"starts": 58, "forms": 9, "paths": 821}, "r²SCAN": {"forms": 8, "paths": 4, "further_tops_looked_at": 8}}, "forms": [{"form": "A", "Ta_atom_farthest_off_a_site": {"neighbours_A": {"N": [2.0, 2.0, 2.03], "Ta": [2.44, 2.56]}, "next_atom_beyond_those_A": 3.23, "Voronoi_volume_A3": 12.4, "from_the_nearest_Ta_site_A": 1.28, "Bader_charge_e": 1.31}, "host_atoms_well_off_their_sites": 2, "over_the_lowest_form_eV": {"r²SCAN": 0.0}}, {"form": "B", "Ta_atom_farthest_off_a_site": {"neighbours_A": {"N": [2.0, 2.02, 2.02], "Ta": [2.41, 2.41]}, "next_atom_beyond_those_A": 3.28, "Voronoi_volume_A3": 12.0, "from_the_nearest_Ta_site_A": 1.44, "Bader_charge_e": 1.35}, "host_atoms_well_off_their_sites": 3, "over_the_lowest_form_eV": {"r²SCAN": 0.21}}, {"form": "C", "Ta_atom_farthest_off_a_site": {"neighbours_A": {"N": [1.99, 1.99, 2.06], "Ta": [2.37, 2.37]}, "next_atom_beyond_those_A": 3.27, "Voronoi_volume_A3": 11.8, "from_the_nearest_Ta_site_A": 1.44, "Bader_charge_e": 1.33}, "host_atoms_well_off_their_sites": 3, "over_the_lowest_form_eV": {"r²SCAN": 0.39}}, {"form": "D", "Ta_atom_farthest_off_a_site": {"neighbours_A": {"N": [1.9, 2.08, 2.11], "Ta": [2.29, 2.3]}, "next_atom_beyond_those_A": 2.98, "Voronoi_volume_A3": 11.5, "from_the_nearest_Ta_site_A": 1.16, "Bader_charge_e": 1.11}, "host_atoms_well_off_their_sites": 2, "over_the_lowest_form_eV": {"r²SCAN": 0.95}}, {"form": "E", "Ta_atom_farthest_off_a_site": {"neighbours_A": {"N": [2.06, 2.28, 2.31], "Ta": [2.35, 2.37, 2.39, 2.42]}, "next_atom_beyond_those_A": 2.91, "Voronoi_volume_A3": 11.6, "from_the_nearest_Ta_site_A": 1.9, "Bader_charge_e": 0.15}, "host_atoms_well_off_their_sites": 2, "over_the_lowest_form_eV": {"r²SCAN": 1.35}}, {"form": "F", "Ta_atom_farthest_off_a_site": {"neighbours_A": {"N": [1.81, 2.15, 2.17], "Ta": [2.36, 2.36, 2.38, 2.38]}, "next_atom_beyond_those_A": 2.72, "Voronoi_volume_A3": 10.1, "from_the_nearest_Ta_site_A": 2.05, "Bader_charge_e": 0.37}, "host_atoms_well_off_their_sites": 1, "over_the_lowest_form_eV": {"r²SCAN": 1.7}}, {"form": "G", "Ta_atom_farthest_off_a_site": {"neighbours_A": {"N": [1.78, 2.14, 2.14], "Ta": [2.36, 2.36, 2.39, 2.39]}, "next_atom_beyond_those_A": 2.68, "Voronoi_volume_A3": 9.8, "from_the_nearest_Ta_site_A": 2.01, "Bader_charge_e": 0.4}, "host_atoms_well_off_their_sites": 1, "over_the_lowest_form_eV": {"r²SCAN": 1.92}}, {"form": "H", "Ta_atom_farthest_off_a_site": {"neighbours_A": {"N": [1.85, 2.07], "Ta": [2.23, 2.23]}, "next_atom_beyond_those_A": 2.54, "Voronoi_volume_A3": 11.0, "from_the_nearest_Ta_site_A": 1.5, "Bader_charge_e": 0.89}, "host_atoms_well_off_their_sites": 1, "over_the_lowest_form_eV": {"r²SCAN": 3.4}}], "main_hops": [{"hop": 1, "between_forms": ["A", "A"], "atoms_that_move_A": [["Ta", 1.04], ["Ta", 1.03]], "Ta_at_the_top": {"neighbours_A": {"N": [2.04, 2.1]}, "next_atom_beyond_those_A": 2.33, "Voronoi_volume_A3": 11.8, "Bader_charge_e": 0.96}, "top_over_its_two_ends_eV": {"r²SCAN": [0.29, 0.29]}, "top_over_the_lowest_form_eV": {"r²SCAN": 0.29}}], "lowest_route_in_any_direction": {"hops_in_a_repeat": 2, "repeat_A": 5.77, "highest_hop": 1, "migration_barrier_eV": {"r²SCAN": 0.29, "PBEsol": 0.21, "RPBE": 0.29}}}], "at_the_boundary": [{"defect": "the Ta interstitial", "searched": {"PET-MAD": {"starts": 63, "forms": 9, "paths": 3324}, "r²SCAN": {"forms": 6, "paths": 28, "further_tops_looked_at": 5}}, "forms": [{"form": "A", "Ta_atom_farthest_off_a_site": {"height_A": 2.84, "neighbours_A": {"N": [2.0, 2.0, 2.03], "Ta": [2.38, 2.41]}, "next_atom_beyond_those_A": 3.25, "Voronoi_volume_A3": 11.9, "from_the_nearest_Ta_site_A": 1.43, "Bader_charge_e": 1.33}, "host_atoms_well_off_their_sites": 3, "over_the_lowest_form_eV": {"r²SCAN": 0.0}}, {"form": "B", "Ta_atom_farthest_off_a_site": {"height_A": 2.85, "neighbours_A": {"N": [2.0, 2.01, 2.01], "Ta": [2.4, 2.44]}, "next_atom_beyond_those_A": 3.25, "Voronoi_volume_A3": 11.9, "from_the_nearest_Ta_site_A": 1.44, "Bader_charge_e": 1.36}, "host_atoms_well_off_their_sites": 3, "over_the_lowest_form_eV": {"r²SCAN": 0.28}}, {"form": "C", "Ta_atom_farthest_off_a_site": {"height_A": 2.72, "neighbours_A": {"N": [2.03, 2.24, 2.31], "Ta": [2.37, 2.37, 2.41, 2.42]}, "next_atom_beyond_those_A": 2.91, "Voronoi_volume_A3": 11.4, "from_the_nearest_Ta_site_A": 1.89, "Bader_charge_e": 0.19}, "host_atoms_well_off_their_sites": 2, "over_the_lowest_form_eV": {"r²SCAN": 2.22}}, {"form": "D", "Ta_atom_farthest_off_a_site": {"height_A": 2.92, "neighbours_A": {"N": [1.79, 2.12, 2.12], "Ta": [2.36, 2.36, 2.41, 2.42]}, "next_atom_beyond_those_A": 2.72, "Voronoi_volume_A3": 9.9, "from_the_nearest_Ta_site_A": 2.04, "Bader_charge_e": 0.41}, "host_atoms_well_off_their_sites": 1, "over_the_lowest_form_eV": {"r²SCAN": 2.68}}, {"form": "E", "Ta_atom_farthest_off_a_site": {"height_A": 2.69, "neighbours_A": {"N": [1.79, 2.12, 2.12], "Ta": [2.38, 2.38, 2.4, 2.41]}, "next_atom_beyond_those_A": 2.71, "Voronoi_volume_A3": 9.8, "from_the_nearest_Ta_site_A": 1.98, "Bader_charge_e": 0.45}, "host_atoms_well_off_their_sites": 1, "over_the_lowest_form_eV": {"r²SCAN": 2.69}}, {"form": "F", "Ta_atom_farthest_off_a_site": {"height_A": 4.68, "neighbours_A": {"N": [1.89, 2.19, 2.24], "Ta": [2.22, 2.27]}, "next_atom_beyond_those_A": 2.66, "Voronoi_volume_A3": 10.4, "from_the_nearest_Ta_site_A": 1.15, "Bader_charge_e": 1.08}, "host_atoms_well_off_their_sites": 2, "over_the_lowest_form_eV": {"r²SCAN": 5.19}}], "main_hops": [{"hop": 1, "between_forms": ["D", "A"], "atoms_that_move_A": [["Ta", 1.5], ["Ta", 0.81]], "Ta_at_the_top": {"height_A": 2.63, "neighbours_A": {"N": [1.85, 2.06]}, "next_atom_beyond_those_A": 2.34, "Voronoi_volume_A3": 10.8, "Bader_charge_e": 0.83}, "top_over_its_two_ends_eV": {"r²SCAN": [0.9, 3.58]}, "top_over_the_lowest_form_eV": {"r²SCAN": 3.58}}], "lowest_route_along_[11-20]": {"hops_in_a_repeat": 2, "repeat_A": {"[11-20]": 1.47, "[-1100]": 2.54}, "highest_hop": 1, "migration_barrier_eV": {"r²SCAN": 3.58, "PBEsol": 3.52, "RPBE": 3.47}}, "lowest_route_along_[-1100]": {"hops_in_a_repeat": 2, "repeat_A": {"[11-20]": 1.47, "[-1100]": 2.54}, "highest_hop": 1, "migration_barrier_eV": {"r²SCAN": 3.58, "PBEsol": 3.52, "RPBE": 3.47}}}], "result": {"in the perfect crystal": {"migration_barrier_eV": {"r²SCAN": 0.29, "PBEsol": 0.21, "RPBE": 0.29}}, "along [11-20]": {"migration_barrier_eV": {"r²SCAN": 3.58, "PBEsol": 3.52, "RPBE": 3.47}}, "along [-1100]": {"migration_barrier_eV": {"r²SCAN": 3.58, "PBEsol": 3.52, "RPBE": 3.47}}, "segregation_energy_eV_negative_if_bound": {"r²SCAN": -1.23, "PBEsol": -1.43, "RPBE": -1.2}, "easiest_top_over_the_lowest_state_in_the_perfect_crystal_eV": {"r²SCAN": 2.35, "PBEsol": 2.09, "RPBE": 2.27}, "easiest_direction_less_the_perfect_crystal_eV": {"r²SCAN": 3.28, "PBEsol": 3.31, "RPBE": 3.18}, "agreement": "The methods agree on the sign. In r²SCAN, PBEsol and RPBE the migration barrier is higher along the boundary. They span 0.13 eV, or 4% of the largest.", "with_the_segregation_energy_counted": {"about": "That difference plus the segregation energy is the change in the activation energy of the flux that this defect carries, while it's dilute and in equilibrium with the perfect crystal. A strongly bound one soon fills its sites, and then gains less. Another defect may carry more.", "easiest_direction_less_the_perfect_crystal_eV": {"r²SCAN": 2.06, "PBEsol": 1.89, "RPBE": 1.98}, "agreement": "The methods agree on the sign. In r²SCAN, PBEsol and RPBE that flux has a higher activation energy along the boundary. They span 0.17 eV, or 8% of the largest."}, "log10_rates": {"about": "The common logarithm of (kT/h) exp(−E/kT), per second, with that migration barrier as E. The prefactor is assumed, and entropies and correlation are left out, so it may be off by a few powers of ten. It's for a defect that is already there.", "at_100_C": {"easiest direction": {"r²SCAN": -35.5, "PBEsol": -34.7, "RPBE": -34.0, "spread": 1.5}, "perfect crystal": {"r²SCAN": 9.0, "PBEsol": 10.1, "RPBE": 9.0, "spread": 1.1}}, "at_400_C": {"easiest direction": {"r²SCAN": -13.7, "PBEsol": -13.2, "RPBE": -12.8, "spread": 0.9}, "perfect crystal": {"r²SCAN": 11.0, "PBEsol": 11.6, "RPBE": 11.0, "spread": 0.6}}}}, "structures": {"of": "the Ta interstitial, at the boundary, relaxed in r²SCAN", "cell_A": [[8.8095, 0.0, 0.0], [-4.4048, 7.6293, 0.0], [0.0, 0.0, 22.9387]], "boundary_at_z_A": 11.47, "symbols": "N N N N N N N N N Ta Ta Ta Ta Ta Ta Ta Ta Ta Ta Ta Ta Ta Ta Ta Ta Ta Ta N N N N N N N N N N N N N N N N N N N N N N N N N N N N N N N N N N N N N N N N N N N N N N N N N N N N N N N N N N N N N N N Ta Ta Ta Ta Ta Ta Ta Ta Ta Ta Ta Ta Ta Ta Ta Ta Ta Ta Ta Ta Ta Ta Ta Ta Ta Ta Ta Ta Ta Ta Ta Ta Ta Ta Ta Ta Ta Ta Ta Ta Ta Ta Ta Ta Ta Ta Ta Ta Ta Ta Ta Ta Ta Ta Ta", "lowest_form_A": [[0.73, 1.27, 0.0], [-0.73, 3.82, 0.0], [-2.2, 6.36, 0.0], [3.67, 1.27, 0.0], [2.2, 3.82, 0.0], [0.73, 6.36, 0.0], [6.61, 1.27, 0.0], [5.14, 3.82, 0.0], [3.67, 6.36, 0.0], [-0.73, 2.12, 1.41], [2.2, 0.42, 21.53], [-2.2, 4.66, 1.41], [0.73, 2.97, 21.53], [-3.67, 7.2, 1.41], [-0.73, 5.51, 21.53], [2.2, 2.12, 1.41], [5.14, 0.42, 21.53], [0.73, 4.66, 1.41], [3.67, 2.97, 21.53], [-0.73, 7.2, 1.41], [2.2, 5.51, 21.53], [5.14, 2.12, 1.41], [8.07, 0.42, 21.53], [3.67, 4.66, 1.41], [6.61, 2.97, 21.53], [2.2, 7.2, 1.41], [5.14, 5.51, 21.53], [0.73, 1.27, 2.84], [0.71, 1.28, 5.69], [0.7, 1.32, 8.53], [0.69, 1.3, 11.39], [0.68, 1.31, 14.26], [0.68, 1.3, 17.17], [0.73, 1.26, 20.08], [-0.74, 3.82, 2.84], [-0.75, 3.83, 5.69], [-0.75, 3.82, 8.53], [-0.78, 3.84, 11.39], [-0.8, 3.85, 14.27], [-0.76, 3.83, 17.18], [-0.71, 3.8, 20.09], [-2.21, 6.36, 2.84], [-2.22, 6.37, 5.68], [-2.23, 6.38, 8.52], [-2.1, 6.47, 11.28], [-1.99, 6.54, 14.28], [-2.1, 6.4, 17.3], [-2.11, 6.44, 20.14], [3.66, 1.27, 2.84], [3.65, 1.28, 5.68], [3.63, 1.29, 8.54], [3.62, 1.3, 11.41], [3.6, 1.31, 14.28], [3.62, 1.3, 17.19], [3.66, 1.28, 20.08], [2.19, 3.82, 2.84], [2.18, 3.83, 5.69], [2.15, 3.82, 8.53], [2.15, 3.84, 11.39], [2.14, 3.85, 14.26], [2.15, 3.85, 17.17], [2.21, 3.82, 20.08], [0.73, 6.36, 2.84], [0.71, 6.37, 5.68], [0.7, 6.37, 8.53], [0.68, 6.39, 11.4], [0.66, 6.39, 14.26], [0.66, 6.38, 17.17], [0.75, 6.36, 20.08], [6.6, 1.27, 2.84], [6.59, 1.28, 5.68], [6.58, 1.3, 8.53], [6.55, 1.3, 11.4], [6.54, 1.32, 14.26], [6.55, 1.32, 17.17], [6.61, 1.26, 20.08], [5.13, 3.82, 2.84], [5.12, 3.83, 5.68], [5.1, 3.83, 8.52], [5.09, 3.67, 11.28], [5.08, 3.54, 14.29], [5.15, 3.71, 17.3], [5.12, 3.7, 20.14], [3.66, 6.36, 2.84], [3.65, 6.37, 5.68], [3.63, 6.38, 8.52], [3.47, 6.47, 11.28], [3.33, 6.56, 14.27], [3.22, 6.62, 17.09], [3.67, 6.36, 20.1], [-0.75, 2.13, 4.26], [-0.76, 2.13, 7.11], [-0.77, 2.15, 9.98], [2.17, 0.46, 12.82], [2.16, 0.44, 15.75], [2.2, 0.44, 18.65], [-2.22, 4.67, 4.25], [-2.23, 4.68, 7.1], [-2.2, 4.66, 9.92], [0.68, 3.0, 12.82], [0.68, 3.0, 15.72], [0.73, 2.97, 18.63], [-3.68, 7.21, 4.25], [-3.7, 7.22, 7.1], [-3.71, 7.28, 9.91], [-0.77, 5.55, 12.82], [-0.81, 5.56, 15.74], [-0.68, 5.51, 18.66], [2.19, 2.13, 4.26], [2.17, 2.13, 7.11], [2.15, 2.15, 9.98], [5.08, 0.46, 12.82], [5.06, 0.47, 15.73], [5.12, 0.43, 18.64], [0.72, 4.67, 4.26], [0.71, 4.68, 7.11], [0.69, 4.68, 9.98], [3.62, 2.98, 12.82], [3.63, 3.0, 15.75], [3.66, 2.96, 18.65], [-0.75, 7.21, 4.26], [-0.76, 7.22, 7.1], [-0.75, 7.25, 9.96], [2.12, 5.56, 12.81], [2.06, 5.57, 15.69], [2.2, 5.54, 18.62], [5.12, 2.13, 4.26], [5.11, 2.14, 7.1], [5.1, 2.11, 9.96], [7.99, 0.47, 12.81], [7.95, 0.52, 15.69], [8.05, 0.41, 18.62], [3.66, 4.67, 4.25], [3.64, 4.68, 7.1], [3.58, 4.66, 9.91], [6.55, 2.98, 12.82], [6.53, 3.0, 15.74], [6.63, 2.92, 18.66], [2.19, 7.21, 4.25], [2.17, 7.22, 7.1], [2.13, 7.25, 9.95], [5.09, 5.54, 11.93], [4.85, 5.68, 16.7], [5.34, 5.39, 18.98], [5.09, 5.54, 14.31]], "top_of_the_easiest_route_A": [[0.73, 1.27, 0.0], [-0.73, 3.82, 0.0], [-2.2, 6.36, 0.0], [3.67, 1.27, 0.0], [2.2, 3.82, 0.0], [0.73, 6.36, 0.0], [6.61, 1.27, 0.0], [5.14, 3.82, 0.0], [3.67, 6.36, 0.0], [-0.73, 2.12, 1.41], [2.2, 0.42, 21.53], [-2.2, 4.66, 1.41], [0.73, 2.97, 21.53], [-3.67, 7.2, 1.41], [-0.73, 5.51, 21.53], [2.2, 2.12, 1.41], [5.14, 0.42, 21.53], [0.73, 4.66, 1.41], [3.67, 2.97, 21.53], [-0.73, 7.2, 1.41], [2.2, 5.51, 21.53], [5.14, 2.12, 1.41], [8.07, 0.42, 21.53], [3.67, 4.66, 1.41], [6.61, 2.97, 21.53], [2.2, 7.2, 1.41], [5.14, 5.51, 21.53], [0.72, 1.27, 2.83], [0.65, 1.23, 5.62], [0.52, 1.24, 8.42], [0.64, 1.15, 11.65], [0.76, 1.26, 14.41], [0.75, 1.26, 17.25], [0.74, 1.27, 20.1], [-0.74, 3.82, 2.84], [-0.76, 3.83, 5.7], [-0.74, 3.81, 8.64], [-0.71, 3.79, 11.54], [-0.73, 3.81, 14.4], [-0.72, 3.81, 17.25], [-0.73, 3.81, 20.1], [-2.2, 6.36, 2.84], [-2.2, 6.36, 5.71], [-2.17, 6.47, 8.65], [-2.17, 6.32, 11.55], [-2.18, 6.32, 14.4], [-2.19, 6.35, 17.25], [-2.2, 6.36, 20.1], [3.68, 1.27, 2.83], [3.66, 1.28, 5.66], [4.37, 0.98, 8.64], [3.8, 1.2, 11.69], [3.69, 1.26, 14.42], [3.68, 1.26, 17.25], [3.68, 1.27, 20.1], [2.2, 3.83, 2.83], [2.21, 3.92, 5.63], [2.19, 3.78, 8.52], [2.27, 4.01, 11.64], [2.23, 3.81, 14.42], [2.22, 3.81, 17.25], [2.21, 3.81, 20.1], [0.73, 6.36, 2.84], [0.74, 6.36, 5.7], [0.78, 6.27, 8.65], [0.82, 6.31, 11.56], [0.75, 6.35, 14.4], [0.75, 6.35, 17.25], [0.74, 6.36, 20.1], [6.6, 1.27, 2.84], [6.59, 1.27, 5.7], [6.72, 1.26, 8.64], [6.65, 1.25, 11.52], [6.63, 1.26, 14.4], [6.62, 1.27, 17.25], [6.61, 1.27, 20.1], [5.14, 3.82, 2.84], [5.13, 3.82, 5.72], [5.16, 3.79, 8.64], [5.17, 3.81, 11.53], [5.18, 3.81, 14.39], [5.16, 3.81, 17.25], [5.14, 3.81, 20.1], [3.66, 6.36, 2.84], [3.66, 6.35, 5.71], [3.68, 6.32, 8.62], [3.68, 6.33, 11.54], [3.7, 6.34, 14.4], [3.69, 6.35, 17.25], [3.68, 6.36, 20.1], [-0.76, 2.12, 4.25], [-0.8, 2.12, 7.13], [-0.69, 2.1, 10.06], [2.23, 0.36, 13.01], [2.22, 0.41, 15.83], [2.21, 0.42, 18.68], [-2.21, 4.67, 4.28], [-2.21, 4.67, 7.18], [-2.18, 4.64, 10.11], [0.74, 2.98, 13.02], [0.75, 2.96, 15.84], [0.74, 2.96, 18.68], [-3.68, 7.2, 4.26], [-3.72, 7.18, 7.12], [-3.72, 7.15, 10.1], [-0.7, 5.48, 12.95], [-0.71, 5.5, 15.82], [-0.72, 5.51, 18.68], [2.2, 2.12, 4.2], [1.98, 2.27, 6.85], [2.17, 2.18, 10.94], [5.19, 0.4, 12.98], [5.16, 0.42, 15.83], [5.15, 0.42, 18.68], [0.72, 4.68, 4.26], [0.72, 4.68, 7.17], [0.78, 4.61, 10.08], [3.73, 2.97, 13.02], [3.69, 2.96, 15.84], [3.68, 2.96, 18.68], [-0.74, 7.21, 4.26], [-0.68, 7.16, 7.11], [-0.61, 7.05, 10.23], [2.24, 5.53, 12.99], [2.22, 5.5, 15.83], [2.21, 5.51, 18.68], [5.12, 2.12, 4.27], [5.15, 2.1, 7.15], [5.22, 2.07, 10.12], [8.08, 0.4, 12.98], [8.1, 0.42, 15.83], [8.09, 0.42, 18.68], [3.67, 4.68, 4.26], [3.67, 4.64, 7.17], [3.7, 4.63, 10.07], [6.64, 2.95, 12.94], [6.62, 2.96, 15.82], [6.62, 2.96, 18.68], [2.2, 7.21, 4.27], [2.22, 7.18, 7.17], [2.26, 7.16, 10.09], [5.18, 5.49, 12.94], [5.16, 5.5, 15.82], [5.15, 5.51, 18.68], [2.54, 1.16, 8.84]]}, "run_times": ["search for forms and paths on the learned potential PET-MAD, 2 runs (145 atoms): 1,813 to 5,124 s each on 16 vCPUs (AMD EPYC, AMD EPYC 9755).", "r²SCAN relaxations of forms, paths and saddles in the DFT code, 37 runs (145 atoms): 12 to 281 s each on one H100.", "force constants on the learned potential PET-MAD, from which DFT's optimiser starts, 30 runs (145 atoms): 36 to 167 s each on 8 vCPUs (AMD EPYC, AMD EPYC 9755, Intel Xeon).", "search for forms and paths on the learned potential PET-MAD, 42 runs (129 to 145 atoms): 35 to 2,777 s each on 8 vCPUs (AMD EPYC, AMD EPYC 9755, Intel Xeon).", "r²SCAN single point, with a search for lower electronic states, in the DFT code, 16 runs (129 to 145 atoms): 39 to 69 s each on one H100.", "PBEsol stresses of the perfect crystal, for its lattice, in the DFT code (2 atoms): 7 s on 16 vCPUs (AMD EPYC).", "PBEsol single point, with a search for lower electronic states, in the DFT code, 4 runs (129 to 145 atoms): 26 to 37 s each on one H100.", "RPBE stresses of the perfect crystal, for its lattice, in the DFT code (2 atoms): 10 s on 16 vCPUs (AMD EPYC).", "RPBE single point, with a search for lower electronic states, in the DFT code, 4 runs (129 to 145 atoms): 26 to 31 s each on one H100.", "r²SCAN single point, with a search for lower electronic states, in the DFT code, 2 runs (128 to 144 atoms): 491 to 1,423 s each on 16 vCPUs (AMD EPYC, Intel Xeon).", "PBEsol single point, with a search for lower electronic states, in the DFT code, 2 runs (128 to 144 atoms): 308 to 869 s each on 16 vCPUs (AMD EPYC, Intel Xeon).", "RPBE single point, with a search for lower electronic states, in the DFT code, 2 runs (128 to 144 atoms): 261 to 375 s each on 16 vCPUs (AMD EPYC, Intel Xeon).", "r²SCAN relaxations of forms, paths and saddles in the DFT code, 14 runs (129 atoms): 922 to 8,210 s each on 8 vCPUs (AMD EPYC, AMD EPYC 9755)."]}